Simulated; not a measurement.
{"material": "amorphous SiO₂/largely crystalline HfO₂ with an oxide layer of 50% Ba and 50% Bi", "family": "dipole layers between amorphous silica and largely crystalline hafnia", "design": {"dopant": "Ba", "codopant": "Bi", "share": 50}, "added_cations_1e14_per_cm2": {"Ba": 3.63, "Bi": 3.63}, "method": "Learned potentials made this structure. NEP89 quenched the two films, and PET-MAD relaxed them, and then, with every mass set to 25 u, melted the middle of the stack at 5000 K, held it at 3200 K for 4.5 ps, cooled it to 1400 K in 9 ps and then to 100 K, and relaxed it. r²SCAN at 500 eV (PAW, Γ point, dipole correction) then relaxed it for up to 12 steps, towards 0.12 eV/Å. Atoms tagged 0 stayed where the potentials put them, and those tagged 2 moved as one body. The undoped stacks' and crystalline oxides' values were calculated beforehand in the DFT code, with the same PAW files. A threshold shift is the vacuum step of a blank, which is the same stack with a layer of HfO₂, less this stack's.", "check_against_measurements": "This method missed its check: for six elements, differences between mean shifts were 0.32 V off, where 0.25 was allowed and predicting no change gives 0.44. That supports a large change's direction, and not its size. The other quantities are unchecked. No measured shift was compared for Ba. No measured shift was compared for Bi.", "limits": "There is no silicon channel, gate metal or fixed charge, and the layer was put at the interface by hand. The potentials have no explicit long-range electrostatics. PET-MAD's energies favour large dipoles more than r²SCAN's do, so it probably exaggerates differences between layers. The slab's free faces can set its gap. The melt's height is fixed by an assumed volume for each oxide, which the added thickness mostly repeats.", "note": "This is one small glass. Its step scatters from glass to glass by 0.6 to 1.2 V, depending on the layer, so only the mean of many is a prediction. A state's shares are as the DFT code divides it among the atoms, and another division would give other shares.", "zero_of_the_shifts": "The blank only adds HfO₂ to HfO₂, which should shift nothing, yet its vacuum step lies 0.26 ± 0.05 V from that of the stack with no layer, for an unknown cause. So the zero of these shifts is unsure by about that much, and those from the blank were mostly more negative than the measured ones.", "threshold_shift_of_all_cells_V": {"mean": -1.156, "standard_error": 0.077, "cells": 127, "mean_from_the_stack_with_no_layer": -0.893}, "r2SCAN": {"vacuum_step_hafnia_less_silica_eV": -1.498, "slab_gap_eV": 3.216, "highest_filled_state_shares": {"O": 0.93, "Si": 0.05, "Hf": 0.0, "Ba": 0.02, "Bi": 0.0}, "lowest_empty_state_shares": {"O": 0.43, "Si": 0.01, "Hf": 0.03, "Ba": 0.01, "Bi": 0.52}, "threshold_shift_V": 0.482, "largest_force_left_eV_per_angstrom": 0.052, "dopants": {"Ba": {"effective_coordination_number": 4.88, "oxygen_bond_angstrom": 2.656, "share_of_its_oxygens_on_Si": 0.78, "share_of_its_oxygens_on_Hf": 0.39}, "Bi": {"effective_coordination_number": 3.44, "oxygen_bond_angstrom": 2.18, "share_of_its_oxygens_on_Si": 0.58, "share_of_its_oxygens_on_Hf": 0.5}}, "Si_O_Si_bridges": 40, "oxygens_on_one_Si": 16, "O_O_bonds": 0}, "structure_from_the_learned_potentials": {"cell_angstrom": [10.5, 10.5, 30.0], "elements": "O Si O O O Si Si Si Si O O Si O O O O Si O O O O O O Si O Si O O O O O Si O O O O Si O O Si O O Si O Si Si O O O Si Si Si Si O Si Si O Si O O O Si Si O O O O O O O O O O Hf O O O Hf Hf Hf O O O Hf O O O O Hf Hf Hf Hf O Hf Hf O O O O O Hf Hf O O O Hf Hf Hf O O O O O O O Hf O O O O O O O Hf O O Hf Hf Hf O O Hf O O O O Hf O O O O O O Hf O O O Ba O O Ba Bi Ba O O Bi Bi O O O Ba Bi", "tags": "100111011111110000011000110101110111101010111000010100011101000001110001222211122121211111112122112221212221222211121112211212122111221122112212111111111111111111", "positions_angstrom": [[4.25, 1.399, 15.528], [4.524, 10.298, 5.984], [1.972, 4.996, 6.53], [3.149, 10.014, 10.198], [2.222, 3.006, 10.594], [8.254, 0.465, 13.647], [3.104, 3.962, 7.101], [9.24, 7.637, 15.282], [6.203, 7.732, 10.159], [0.958, 8.344, 10.39], [7.772, 7.441, 14.526], [0.412, 9.411, 13.649], [7.869, 1.322, 12.334], [6.907, 2.207, 10.168], [4.598, 0.019, 7.622], [3.506, 0.895, 5.321], [0.924, 6.164, 6.996], [7.426, 4.479, 6.378], [9.435, 8.549, 8.694], [9.977, 3.654, 14.586], [6.926, 8.176, 11.552], [1.912, 10.171, 6.926], [0.801, 6.593, 8.565], [9.848, 1.529, 6.329], [0.007, 7.886, 14.188], [8.179, 5.633, 9.742], [3.828, 8.836, 5.76], [8.901, 3.026, 16.991], [4.62, 3.964, 6.434], [6.885, 10.255, 14.153], [4.794, 6.137, 12.993], [10.402, 7.524, 9.514], [3.237, 8.404, 8.279], [8.814, 1.31, 14.941], [7.256, 6.883, 9.227], [5.166, 9.927, 17.401], [2.216, 9.025, 11.152], [7.57, 10.186, 7.578], [1.117, 10.198, 14.862], [2.565, 8.672, 6.805], [9.454, 9.978, 13.21], [9.697, 3.078, 6.735], [8.753, 2.947, 15.33], [4.997, 6.688, 10.402], [3.988, 6.51, 11.658], [2.15, 1.126, 6.204], [9.974, 0.565, 7.642], [9.91, 5.659, 6.612], [6.497, 2.114, 6.965], [3.248, 4.093, 10.158], [7.138, 0.727, 6.394], [8.329, 1.59, 10.764], [8.919, 4.444, 7.084], [8.658, 4.427, 8.702], [4.135, 9.626, 8.907], [6.29, 3.68, 10.067], [5.55, 9.056, 9.479], [3.667, 2.74, 16.342], [6.092, 4.233, 8.58], [1.467, 9.668, 12.434], [2.488, 2.455, 7.1], [8.942, 10.105, 8.46], [6.124, 3.7, 7.036], [1.508, 7.546, 6.322], [8.492, 1.073, 5.549], [2.902, 5.408, 11.136], [8.617, 0.201, 9.936], [9.508, 6.399, 10.352], [3.309, 4.565, 8.566], [6.03, 0.002, 5.448], [0.724, 1.404, 5.472], [4.799, 3.692, 10.712], [3.602, 2.732, 22.861], [5.353, 3.849, 23.142], [0.106, 5.259, 22.66], [5.346, 5.22, 24.611], [2.047, 6.613, 20.346], [7.107, 0.294, 20.534], [7.091, 5.55, 20.482], [7.105, 1.266, 24.252], [7.103, 0.009, 22.67], [5.096, 2.93, 17.266], [1.852, 10.47, 24.624], [5.326, 2.842, 19.372], [7.1, 7.983, 22.852], [5.456, 9.371, 20.946], [1.692, 9.36, 20.999], [0.123, 1.7, 18.968], [1.646, 8.304, 19.268], [3.66, 0.176, 20.572], [0.115, 5.48, 20.463], [1.92, 2.759, 19.272], [3.591, 5.26, 22.66], [8.877, 2.895, 19.088], [8.856, 3.848, 23.145], [8.849, 5.223, 24.612], [1.864, 1.347, 20.783], [5.394, 4.148, 21.024], [8.858, 10.47, 24.622], [5.353, 10.471, 24.625], [5.35, 9.101, 23.152], [3.623, 5.413, 20.604], [3.6, 0.008, 22.668], [10.447, 9.526, 19.027], [0.105, 2.733, 22.863], [3.596, 6.511, 24.246], [1.853, 3.85, 23.148], [0.053, 0.376, 20.582], [0.104, 0.01, 22.664], [0.099, 7.984, 22.856], [5.356, 2.413, 24.671], [1.845, 7.663, 24.675], [1.809, 4.108, 21.003], [7.228, 6.942, 18.845], [5.402, 1.398, 20.854], [3.604, 1.264, 24.252], [9.236, 8.941, 16.307], [8.832, 6.658, 20.816], [3.207, 7.934, 11.831], [1.856, 2.413, 24.679], [5.351, 7.66, 24.674], [7.251, 9.447, 19.007], [3.57, 9.039, 19.315], [7.098, 6.513, 24.241], [2.267, 2.605, 17.189], [7.096, 5.259, 22.656], [5.511, 8.291, 19.007], [8.851, 9.101, 23.148], [0.105, 1.262, 24.252], [0.03, 6.98, 18.967], [7.026, 1.661, 18.847], [8.846, 8.114, 19.402], [7.107, 2.734, 22.858], [8.846, 7.663, 24.672], [8.803, 1.46, 20.668], [3.597, 4.156, 19.095], [1.849, 9.101, 23.149], [3.598, 7.984, 22.861], [3.673, 1.566, 19.114], [4.643, 7.36, 17.362], [1.85, 5.221, 24.622], [8.854, 2.414, 24.678], [8.856, 9.382, 21.034], [0.099, 6.515, 24.245], [5.208, 6.638, 20.299], [9.534, 2.579, 10.728], [7.227, 3.4, 14.98], [5.119, 3.488, 13.433], [9.363, 6.304, 16.139], [3.505, 3.979, 15.338], [0.908, 4.858, 16.328], [6.213, 1.087, 16.514], [0.379, 4.004, 12.002], [7.294, 4.763, 10.82], [1.855, 8.946, 17.28], [3.727, 8.897, 16.242], [0.18, 10.432, 16.722], [7.064, 4.205, 18.998], [8.895, 4.143, 20.856], [0.201, 4.199, 18.923], [6.814, 5.464, 16.607], [6.174, 8.266, 13.487]]}, "structure_after_r2SCAN": {"cell_angstrom": [10.5, 10.5, 30.0], "elements": "O Si O O O Si Si Si Si O O Si O O O O Si O O O O O O Si O Si O O O O O Si O O O O Si O O Si O O Si O Si Si O O O Si Si Si Si O Si Si O Si O O O Si Si O O O O O O O O O O Hf O O O Hf Hf Hf O O O Hf O O O O Hf Hf Hf Hf O Hf Hf O O O O O Hf Hf O O O Hf Hf Hf O O O O O O O Hf O O O O O O O Hf O O Hf Hf Hf O O Hf O O O O Hf O O O O O O Hf O O O Ba O O Ba Bi Ba O O Bi Bi O O O Ba Bi", "tags": "100111011111110000011000110101110111101010111000010100011101000001110001222211122121211111112122112221212221222211121112211212122111221122112212111111111111111111", "positions_angstrom": [[4.377, 1.608, 15.42], [4.524, 10.298, 5.984], [1.972, 4.996, 6.53], [3.147, 10.047, 10.166], [2.232, 3.019, 10.564], [8.307, 0.576, 13.605], [3.104, 3.962, 7.101], [9.325, 7.787, 15.233], [6.234, 7.741, 10.117], [0.957, 8.33, 10.399], [7.877, 7.579, 14.443], [0.473, 9.555, 13.58], [7.825, 1.371, 12.291], [6.918, 2.202, 10.105], [4.598, 0.019, 7.622], [3.506, 0.895, 5.321], [0.924, 6.164, 6.996], [7.426, 4.479, 6.378], [9.435, 8.549, 8.694], [10.115, 3.81, 14.462], [7.009, 8.174, 11.484], [1.912, 10.171, 6.926], [0.801, 6.593, 8.565], [9.848, 1.529, 6.329], [0.094, 8.041, 14.151], [8.174, 5.633, 9.729], [3.828, 8.836, 5.76], [9.054, 3.207, 16.86], [4.62, 3.964, 6.434], [6.983, 10.339, 14.187], [4.865, 6.251, 12.968], [10.399, 7.526, 9.512], [3.237, 8.404, 8.279], [8.909, 1.481, 14.841], [7.263, 6.872, 9.176], [5.299, 10.21, 17.312], [2.225, 9.048, 11.108], [7.57, 10.186, 7.578], [1.186, 10.396, 14.747], [2.565, 8.672, 6.805], [9.512, 10.109, 13.14], [9.697, 3.078, 6.735], [8.883, 3.128, 15.214], [5.025, 6.704, 10.371], [4.026, 6.555, 11.634], [2.15, 1.126, 6.204], [9.974, 0.565, 7.642], [9.91, 5.659, 6.612], [6.497, 2.114, 6.965], [3.27, 4.101, 10.156], [7.138, 0.727, 6.394], [8.332, 1.602, 10.729], [8.919, 4.444, 7.084], [8.658, 4.427, 8.702], [4.135, 9.626, 8.907], [6.301, 3.672, 10.05], [5.553, 9.066, 9.476], [3.807, 2.959, 16.22], [6.092, 4.233, 8.58], [1.515, 9.764, 12.36], [2.488, 2.455, 7.1], [8.942, 10.105, 8.46], [6.124, 3.7, 7.036], [1.508, 7.546, 6.322], [8.492, 1.073, 5.549], [2.96, 5.417, 11.152], [8.622, 0.196, 9.936], [9.499, 6.402, 10.347], [3.309, 4.565, 8.566], [6.03, 0.002, 5.448], [0.724, 1.404, 5.472], [4.814, 3.682, 10.699], [3.758, 3.021, 22.701], [5.508, 4.138, 22.982], [0.261, 5.548, 22.5], [5.501, 5.508, 24.451], [2.208, 6.874, 20.168], [7.26, 0.551, 20.373], [7.24, 5.821, 20.314], [7.26, 1.555, 24.091], [7.258, 0.298, 22.51], [5.236, 3.165, 17.13], [2.006, 10.758, 24.463], [5.476, 3.099, 19.235], [7.255, 8.272, 22.692], [5.613, 9.64, 20.775], [1.846, 9.634, 20.842], [0.277, 1.954, 18.822], [1.797, 8.567, 19.12], [3.809, 0.433, 20.415], [0.27, 5.75, 20.297], [2.068, 3.018, 19.135], [3.746, 5.548, 22.5], [9.031, 3.153, 18.949], [9.011, 4.136, 22.985], [9.004, 5.511, 24.452], [2.015, 1.616, 20.64], [5.545, 4.426, 20.868], [9.013, 10.759, 24.462], [5.508, 10.759, 24.465], [5.505, 9.389, 22.992], [3.777, 5.678, 20.445], [3.755, 0.297, 22.508], [10.599, 9.788, 18.876], [0.26, 3.021, 22.702], [3.751, 6.8, 24.086], [2.008, 4.139, 22.988], [0.201, 0.64, 20.43], [0.259, 0.299, 22.504], [0.254, 8.273, 22.695], [5.512, 2.701, 24.511], [2.0, 7.952, 24.515], [1.964, 4.384, 20.846], [7.368, 7.196, 18.679], [5.556, 1.666, 20.711], [3.759, 1.552, 24.091], [9.336, 9.086, 16.266], [8.976, 6.929, 20.648], [3.223, 7.966, 11.792], [2.01, 2.701, 24.519], [5.506, 7.949, 24.513], [7.409, 9.711, 18.838], [3.716, 9.288, 19.166], [7.253, 6.802, 24.081], [2.408, 2.824, 17.059], [7.25, 5.547, 22.496], [5.67, 8.555, 18.831], [9.006, 9.389, 22.988], [0.26, 1.55, 24.092], [0.185, 7.243, 18.819], [7.164, 1.909, 18.694], [8.992, 8.367, 19.225], [7.262, 3.022, 22.698], [9.001, 7.951, 24.512], [8.948, 1.733, 20.512], [3.751, 4.417, 18.939], [2.004, 9.389, 22.989], [3.753, 8.272, 22.701], [3.822, 1.821, 18.975], [4.814, 7.646, 17.158], [2.005, 5.509, 24.462], [9.009, 2.702, 24.518], [9.005, 9.654, 20.869], [0.254, 6.803, 24.085], [5.35, 6.903, 20.118], [9.531, 2.593, 10.7], [7.368, 3.596, 14.866], [5.27, 3.598, 13.358], [9.441, 6.453, 16.084], [3.644, 4.194, 15.213], [1.045, 5.049, 16.163], [6.369, 1.324, 16.406], [0.402, 4.065, 11.914], [7.29, 4.767, 10.813], [1.989, 9.189, 17.131], [3.866, 9.226, 16.107], [0.258, 10.644, 16.601], [7.215, 4.457, 18.85], [9.052, 4.42, 20.698], [0.355, 4.458, 18.768], [6.873, 5.674, 16.462], [6.257, 8.359, 13.41]]}, "run_times": ["melt and quench of 2 cells with the learned potential PET-MAD, 64 runs (162 atoms): 2,281 to 5,493 s each on 4 vCPUs (AMD EPYC, Intel Xeon).", "r²SCAN relaxation, 128 runs (162 atoms): 98 to 1,058 s each on 16 vCPUs (AMD EPYC, Intel Xeon).", "HSE06 single point, 4 runs (162 atoms): 398 to 1,083 s each on 16 vCPUs (AMD EPYC, Intel Xeon)."]}